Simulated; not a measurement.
{"formula": "Ga2SbP", "space_group": "I-42d", "property": "point defect", "of": {"defect": "interstitial P"}, "method": {"name": "HSE06 supercell at one k-point, with the atoms held where r²SCAN left them after a search in PBEsol, and corrected for its size", "program": "VASP 6.6.1, with our DFT code for the band gap and the permittivities, and pydefect 0.10.1 for the correction"}, "notes": ["Only its likeliest places were calculated, so a lower one may have been missed. Only the nearest neighbours are listed, so longer bonds may be left out.", "The remaining notes are on the crystal's structure and ground state.", "The gap in r²SCAN is typically 20 to 30% too narrow, by our tests.", "With spin–orbit coupling a gap in r²SCAN is usually too narrow, so it needn't be nearer the real one than the gap without."], "structure": {"cell": {"a": 5.795, "c": 11.494}, "sites": [["Ga", "8d", 0.2872, 0.25, 0.125], ["Sb", "4a", 0, 0, 0], ["P", "4b", 0, 0, 0.5]], "relaxed_in": "r²SCAN", "starting_structure": "a calculated one from the Alexandria database"}, "values": {"host_band_gap_eV": 1.6, "stable_charges": [1, -1], "further_charges_may_be_stable": true, "transition_levels": [{"charges": "+1/-1", "above_valence_band_eV": 0.7, "below_conduction_band_eV": 0.9}]}, "ground_state": {"method": "r²SCAN", "program": "our DFT code", "energy_above_hull_meV_per_atom": 37, "magnetic_order": "none"}, "notes_on_the_results": {"notes": ["Charges from +1 to −3 were calculated, in a supercell of 48 atoms whose images lie 10.8 Å apart. There, at one mean-value k-point, away from Γ, VASP relaxed 17 defect structures with PBEsol, and then, with r²SCAN, the best at each charge that the defect held. A relaxation stops, often at its first step in the second functional, once it is predicted to gain under 4 meV more in the first or 8 meV in the second, and that gain is counted. One that runs out of steps may have up to 50 meV left. The size correction (after Kumagai and Oba) uses a static permittivity of 14.0.", "VASP then ran HSE06 on three of the defect's structures and on the perfect cell, with the atoms held. Those are the states that were stable in r²SCAN or might become so, and the hybrid hasn't tested any other charge. The valence-band top is the perfect cell's highest level, moved by r²SCAN's step from its k-point to the true top, and the gap of 1.6 eV is HSE06's by our DFT code. These values leave out spin–orbit coupling, which narrows the ground state's gap by 0.10 eV.", "As the Fermi level rises through the gap, the defect's charge goes from +1 to −1. (+1/−1) lies 0.70 eV above the valence-band top and 0.90 eV below the conduction-band bottom. It takes more than one electron at once, but there the charge 0 lies 0.00 eV higher, so near that a negative U isn't shown.", "Counting from the valence-band top, the study from r²SCAN's energies, in the same gap, has (+1/0) at 0.50 eV; (0/−1) at 0.66 eV.", "At a charge of −1, it has 1 P at 2.14 Å and 2 Ga at 2.29 Å, and one P atom has moved 1.2 Å away from it. At a charge of +1, it has 1 P at 2.18 Å, 1 Ga at 2.25 Å and 1 Sb at 2.54 Å, and one Ga atom has moved 0.8 Å away from it."], "on_the_method": {"known_error": "This sort of defect wasn't checked systematically, but donors' levels deeper than 0.1 eV were 0.3 eV from measured ones on average, and anion vacancies' 0.5 eV."}}, "run_times": {"this_property": ["Our DFT code, r²SCAN single point (8 atoms, 75 k-points): 10 s on 4 vCPUs (Intel Xeon Platinum 8259CL).", "Our DFT code, HSE06 single point with band energies (8 atoms, 75 k-points, bands at 3 k-points): 62 s on 16 vCPUs (Intel Xeon).", "Our DFT code, r²SCAN single point with band energies (8 atoms, 5×5×5 k-mesh, bands at 4 k-points): 13 s on 4 vCPUs (Intel Xeon Platinum 8259CL).", "Our DFT code, r²SCAN DFPT Γ-point phonons, permittivity and Born charges with their ground state (8 atoms, 147 k-points, 9×9×9 k-mesh for the density and further k-points of its own for the field's response): 66 s on 16 vCPUs (AMD EPYC).", "pydefect, finite-size charge corrections, 21 runs: 2 to 4 s each on 4 vCPUs, summing to 56 s.", "Its runs, timed or not, include those on the perfect crystal, and the semilocal search for the defect's structures."]}}